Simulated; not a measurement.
{"material": "amorphous SiO₂/largely crystalline HfO₂ with an oxide layer of 75% Ta and 25% Nb", "family": "dipole layers between amorphous silica and largely crystalline hafnia", "design": {"dopant": "Ta", "codopant": "Nb", "share": 25}, "added_cations_1e14_per_cm2": {"Nb": 1.81, "Ta": 5.44}, "method": "Learned potentials made this structure. NEP89 quenched the two films, and PET-MAD relaxed them, and then, with every mass set to 25 u, melted the middle of the stack at 5000 K, held it at 3200 K for 4.5 ps, cooled it to 1400 K in 9 ps and then to 100 K, and relaxed it. r²SCAN at 500 eV (PAW, Γ point, dipole correction) then relaxed it for up to 12 steps, towards 0.12 eV/Å. Atoms tagged 0 stayed where the potentials put them, and those tagged 2 moved as one body. The undoped stacks' and crystalline oxides' values were calculated beforehand in the DFT code, with the same PAW files. A threshold shift is the vacuum step of a blank, which is the same stack with a layer of HfO₂, less this stack's.", "check_against_measurements": "This method missed its check: for six elements, differences between mean shifts were 0.32 V off, where 0.25 was allowed and predicting no change gives 0.44. That supports a large change's direction, and not its size. The other quantities are unchecked. No measured shift was compared for Nb.", "limits": "There is no silicon channel, gate metal or fixed charge, and the layer was put at the interface by hand. The potentials have no explicit long-range electrostatics. PET-MAD's energies favour large dipoles more than r²SCAN's do, so it probably exaggerates differences between layers. The slab's free faces can set its gap. The melt's height is fixed by an assumed volume for each oxide, which the added thickness mostly repeats.", "note": "This is one small glass. Its step scatters from glass to glass by 0.6 to 1.2 V, depending on the layer, so only the mean of many is a prediction. A state's shares are as the DFT code divides it among the atoms, and another division would give other shares.", "zero_of_the_shifts": "The blank only adds HfO₂ to HfO₂, which should shift nothing, yet its vacuum step lies 0.26 ± 0.05 V from that of the stack with no layer, for an unknown cause. So the zero of these shifts is unsure by about that much, and those from the blank were mostly more negative than the measured ones. This layer's mean shift is negative from the blank and positive from the stack with no layer, so the calculation doesn't show which way it moves a threshold.", "threshold_shift_of_all_cells_V": {"mean": -0.196, "standard_error": 0.076, "cells": 127, "mean_from_the_stack_with_no_layer": 0.067}, "r2SCAN": {"vacuum_step_hafnia_less_silica_eV": -0.853, "slab_gap_eV": 3.225, "highest_filled_state_shares": {"O": 0.95, "Si": 0.0, "Hf": 0.05, "Ta": 0.0, "Nb": 0.0}, "lowest_empty_state_shares": {"O": 0.34, "Si": 0.0, "Hf": 0.03, "Ta": 0.2, "Nb": 0.42}, "threshold_shift_V": -0.648, "largest_force_left_eV_per_angstrom": 0.095, "dopants": {"Nb": {"effective_coordination_number": 5.02, "oxygen_bond_angstrom": 1.937, "share_of_its_oxygens_on_Si": 0.0, "share_of_its_oxygens_on_Hf": 0.4}, "Ta": {"effective_coordination_number": 5.28, "oxygen_bond_angstrom": 1.95, "share_of_its_oxygens_on_Si": 0.15, "share_of_its_oxygens_on_Hf": 0.46}}, "Si_O_Si_bridges": 46, "oxygens_on_one_Si": 4, "O_O_bonds": 0}, "structure_from_the_learned_potentials": {"cell_angstrom": [10.5, 10.5, 30.0], "elements": "O Si O O O O Si O O O Si O O O Si O O Si O Si O Si O O O Si O Si Si O Si Si O O O O Si O O O O O Si O O O O O Si Si Si Si O O O O O O O O Si O O Si Si Si O O Si O Si O O Hf O Hf Hf Hf Hf O Hf O Hf Hf O O Hf O Hf O Hf O Hf O O Hf O O O Hf O Hf O O O O O O O O O O Hf O O O O O O O O O O O Hf Hf Hf O Hf O O Hf O O O O Hf O Hf O Hf O O O O O O O O O O O Ta O Ta O Ta O O O Ta Ta O O O O O O Nb Nb O Ta", "tags": "0101000010011010010001010111010000100011110111101101010110111110100100111122112212211212121122221111122122211221212221111222122111121211122221211111111111111111111111111111", "positions_angstrom": [[2.121, 7.28, 5.329], [6.488, 8.542, 10.05], [10.264, 1.556, 8.064], [5.078, 3.016, 13.136], [2.691, 8.242, 7.818], [8.355, 8.876, 6.884], [4.831, 10.38, 6.213], [0.05, 10.174, 6.103], [8.368, 2.185, 11.882], [6.27, 8.581, 8.451], [0.687, 0.964, 6.84], [2.565, 9.335, 11.428], [1.526, 2.563, 9.939], [10.127, 7.461, 5.7], [1.439, 8.173, 11.415], [0.096, 8.623, 8.116], [5.405, 4.219, 6.479], [5.328, 5.901, 10.238], [1.073, 3.748, 7.669], [0.381, 2.865, 8.823], [3.674, 9.359, 5.634], [9.277, 3.442, 11.33], [3.021, 3.514, 5.806], [7.95, 9.046, 10.557], [0.8, 4.905, 5.345], [5.386, 4.55, 12.757], [6.687, 5.253, 13.466], [3.918, 1.878, 13.16], [0.868, 6.426, 5.913], [5.615, 4.591, 11.146], [1.425, 3.586, 6.094], [3.498, 0.993, 8.435], [4.831, 1.484, 5.739], [4.603, 10.494, 7.805], [8.598, 10.109, 12.802], [6.742, 6.724, 6.722], [9.913, 8.779, 6.654], [4.023, 2.496, 8.037], [3.515, 0.734, 10.006], [2.261, 4.694, 11.283], [3.478, 1.572, 14.681], [8.612, 4.869, 11.725], [6.857, 8.356, 6.966], [3.932, 6.557, 10.741], [1.964, 7.04, 12.468], [9.615, 3.447, 9.721], [6.476, 6.988, 10.513], [1.055, 6.288, 7.531], [3.026, 5.939, 11.943], [8.175, 5.819, 12.969], [1.317, 7.613, 8.421], [8.822, 8.779, 11.917], [0.813, 2.128, 5.69], [10.436, 8.675, 11.714], [2.126, 0.716, 7.583], [4.401, 0.507, 12.458], [2.603, 2.35, 12.372], [6.137, 9.443, 5.97], [9.668, 1.674, 14.093], [1.391, 7.394, 9.994], [3.934, 10.172, 11.151], [0.203, 3.314, 12.086], [4.051, 5.435, 13.109], [5.452, 5.758, 7.092], [8.41, 1.165, 13.174], [3.242, 7.932, 6.301], [4.287, 6.706, 6.485], [5.228, 9.306, 10.724], [4.372, 2.923, 6.494], [5.309, 5.519, 8.699], [1.666, 3.214, 11.423], [8.271, 7.403, 12.606], [6.1, 1.783, 19.169], [7.922, 5.867, 19.346], [2.596, 3.45, 22.65], [4.347, 4.864, 23.136], [6.352, 4.342, 16.882], [9.692, 3.07, 20.559], [4.346, 10.111, 23.149], [6.101, 5.976, 22.856], [6.02, 8.261, 20.598], [9.595, 3.446, 22.654], [0.846, 4.862, 23.136], [2.684, 8.34, 20.534], [2.721, 1.788, 18.693], [2.596, 0.724, 22.853], [9.568, 8.448, 20.534], [4.345, 8.738, 24.621], [0.987, 0.615, 19.109], [7.842, 3.489, 24.608], [4.388, 0.641, 19.408], [2.811, 9.752, 19.021], [9.597, 2.196, 24.238], [2.596, 8.698, 22.666], [4.343, 3.492, 24.607], [0.847, 10.11, 23.149], [9.608, 1.52, 19.011], [6.472, 4.369, 18.818], [4.259, 2.038, 20.822], [0.754, 5.842, 19.372], [5.975, 9.71, 19.142], [7.848, 4.862, 23.139], [0.846, 6.296, 24.667], [7.876, 9.869, 21.037], [4.347, 1.053, 24.666], [6.093, 3.452, 22.652], [6.094, 8.699, 22.666], [0.924, 4.582, 21.003], [7.905, 2.14, 20.837], [0.847, 1.052, 24.668], [0.849, 3.49, 24.606], [7.25, 0.167, 17.377], [2.597, 7.443, 24.245], [4.398, 4.503, 21.02], [7.852, 6.296, 24.669], [9.596, 0.719, 22.858], [6.098, 0.724, 22.855], [0.694, 9.892, 20.77], [4.416, 8.371, 17.316], [1.014, 2.084, 20.576], [8.935, 9.448, 18.818], [9.598, 5.974, 22.851], [9.594, 8.696, 22.664], [4.346, 6.297, 24.665], [6.073, 3.297, 20.584], [7.845, 10.11, 23.151], [6.097, 2.2, 24.236], [7.716, 4.667, 21.016], [2.724, 3.344, 20.531], [7.778, 8.109, 16.535], [9.494, 10.42, 16.001], [2.597, 2.2, 24.235], [4.341, 9.828, 21.051], [2.595, 5.976, 22.851], [10.271, 3.742, 15.716], [2.285, 7.183, 18.683], [7.786, 0.635, 19.44], [7.847, 1.051, 24.671], [9.598, 7.442, 24.245], [0.847, 8.737, 24.621], [6.098, 7.445, 24.247], [2.557, 4.628, 18.916], [7.842, 8.736, 24.622], [4.33, 7.289, 20.621], [0.793, 5.444, 17.246], [2.534, 10.118, 16.172], [2.732, 3.538, 16.34], [9.605, 7.032, 18.894], [8.027, 2.369, 16.497], [10.25, 7.454, 15.958], [5.576, 2.83, 15.947], [9.584, 4.509, 19.188], [2.914, 1.506, 16.488], [7.865, 7.275, 20.848], [2.839, 5.214, 17.1], [6.543, 7.31, 18.677], [9.78, 1.941, 15.948], [0.926, 1.515, 16.937], [5.81, 9.794, 15.622], [7.111, 1.247, 14.15], [6.386, 1.086, 15.92], [6.252, 8.865, 17.33], [0.842, 7.315, 20.798], [0.738, 9.268, 17.823], [4.72, 5.409, 16.868], [2.554, 6.912, 16.084], [9.15, 5.61, 14.239], [8.127, 5.4, 16.933], [9.518, 8.888, 16.987], [2.555, 8.472, 17.146], [4.574, 0.927, 17.22], [9.764, 5.578, 16.04]]}, "structure_after_r2SCAN": {"cell_angstrom": [10.5, 10.5, 30.0], "elements": "O Si O O O O Si O O O Si O O O Si O O Si O Si O Si O O O Si O Si Si O Si Si O O O O Si O O O O O Si O O O O O Si Si Si Si O O O O O O O O Si O O Si Si Si O O Si O Si O O Hf O Hf Hf Hf Hf O Hf O Hf Hf O O Hf O Hf O Hf O Hf O O Hf O O O Hf O Hf O O O O O O O O O O Hf O O O O O O O O O O O Hf Hf Hf O Hf O O Hf O O O O Hf O Hf O Hf O O O O O O O O O O O Ta O Ta O Ta O O O Ta Ta O O O O O O Nb Nb O Ta", "tags": "0101000010011010010001010111010000100011110111101101010110111110100100111122112212211212121122221111122122211221212221111222122111121211122221211111111111111111111111111111", "positions_angstrom": [[2.121, 7.28, 5.329], [6.534, 8.535, 10.043], [10.264, 1.556, 8.064], [5.19, 3.005, 13.118], [2.691, 8.242, 7.818], [8.355, 8.876, 6.884], [4.831, 10.38, 6.213], [0.05, 10.174, 6.103], [8.492, 2.19, 11.875], [6.27, 8.581, 8.451], [0.687, 0.964, 6.84], [2.629, 9.293, 11.46], [1.533, 2.536, 9.931], [10.127, 7.461, 5.7], [1.491, 8.142, 11.423], [0.096, 8.623, 8.116], [5.405, 4.219, 6.479], [5.373, 5.908, 10.236], [1.073, 3.748, 7.669], [0.381, 2.865, 8.823], [3.674, 9.359, 5.634], [9.355, 3.476, 11.336], [3.021, 3.514, 5.806], [8.013, 9.013, 10.519], [0.8, 4.905, 5.345], [5.453, 4.549, 12.749], [6.738, 5.281, 13.458], [4.008, 1.888, 13.147], [0.868, 6.426, 5.913], [5.67, 4.598, 11.136], [1.425, 3.586, 6.094], [3.498, 0.993, 8.435], [4.831, 1.484, 5.739], [4.603, 10.494, 7.805], [8.628, 10.1, 12.742], [6.742, 6.724, 6.722], [9.913, 8.779, 6.654], [4.023, 2.496, 8.037], [3.516, 0.697, 10.0], [2.382, 4.668, 11.201], [3.636, 1.626, 14.687], [8.668, 4.886, 11.735], [6.857, 8.356, 6.966], [4.0, 6.587, 10.766], [1.988, 6.977, 12.455], [9.644, 3.482, 9.717], [6.537, 6.978, 10.488], [1.055, 6.288, 7.531], [3.088, 5.912, 11.93], [8.237, 5.824, 12.991], [1.317, 7.613, 8.421], [8.875, 8.762, 11.889], [0.813, 2.128, 5.69], [10.491, 8.659, 11.712], [2.126, 0.716, 7.583], [4.454, 0.511, 12.438], [2.679, 2.366, 12.371], [6.137, 9.443, 5.97], [9.949, 1.522, 13.956], [1.422, 7.387, 9.988], [3.978, 10.151, 11.152], [0.294, 3.393, 12.071], [4.095, 5.398, 13.105], [5.452, 5.758, 7.092], [8.576, 1.153, 13.146], [3.242, 7.932, 6.301], [4.287, 6.706, 6.485], [5.288, 9.305, 10.729], [4.372, 2.923, 6.494], [5.309, 5.519, 8.699], [1.743, 3.214, 11.399], [8.332, 7.401, 12.606], [6.454, 1.715, 19.234], [8.266, 5.812, 19.4], [2.946, 3.39, 22.69], [4.697, 4.804, 23.176], [6.6, 4.542, 16.925], [10.059, 2.99, 20.612], [4.696, 10.051, 23.19], [6.451, 5.916, 22.896], [6.376, 8.206, 20.63], [9.945, 3.386, 22.694], [1.196, 4.802, 23.176], [3.046, 8.26, 20.576], [3.052, 1.677, 18.686], [2.946, 0.664, 22.894], [9.912, 8.384, 20.571], [4.695, 8.678, 24.661], [1.32, 0.55, 19.145], [8.192, 3.429, 24.649], [4.738, 0.589, 19.429], [3.184, 9.641, 19.037], [9.947, 2.136, 24.278], [2.946, 8.638, 22.706], [4.693, 3.432, 24.647], [1.197, 10.05, 23.19], [9.974, 1.447, 19.091], [6.783, 4.337, 18.838], [4.583, 1.978, 20.831], [1.074, 5.769, 19.419], [6.311, 9.654, 19.167], [8.198, 4.802, 23.18], [1.196, 6.236, 24.707], [8.22, 9.804, 21.068], [4.697, 0.993, 24.706], [6.443, 3.392, 22.692], [6.444, 8.639, 22.706], [1.26, 4.516, 21.055], [8.259, 2.086, 20.88], [1.197, 0.992, 24.708], [1.199, 3.43, 24.647], [7.605, 0.15, 17.428], [2.947, 7.383, 24.285], [4.743, 4.446, 21.057], [8.202, 6.236, 24.71], [9.946, 0.659, 22.898], [6.448, 0.664, 22.896], [1.047, 9.828, 20.787], [4.792, 8.324, 17.295], [1.391, 2.009, 20.614], [9.285, 9.384, 18.841], [9.948, 5.914, 22.892], [9.944, 8.636, 22.705], [4.696, 6.237, 24.705], [6.422, 3.248, 20.618], [8.195, 10.05, 23.192], [6.447, 2.14, 24.277], [8.033, 4.614, 21.056], [3.066, 3.306, 20.592], [8.099, 8.062, 16.55], [9.881, 10.34, 16.003], [2.947, 2.14, 24.276], [4.689, 9.772, 21.075], [2.945, 5.916, 22.891], [10.626, 3.695, 15.531], [2.656, 7.051, 18.663], [8.146, 0.583, 19.486], [8.197, 0.991, 24.711], [9.948, 7.382, 24.285], [1.197, 8.677, 24.661], [6.448, 7.385, 24.287], [2.839, 4.55, 18.966], [8.192, 8.676, 24.663], [4.688, 7.228, 20.669], [1.052, 5.353, 17.262], [2.935, 10.122, 16.23], [3.12, 3.567, 16.435], [9.946, 6.978, 18.949], [8.509, 2.207, 16.454], [10.528, 7.365, 15.955], [6.034, 2.953, 16.024], [9.92, 4.441, 19.263], [3.244, 1.572, 16.544], [8.221, 7.216, 20.902], [3.095, 5.29, 17.188], [6.897, 7.249, 18.719], [10.186, 1.855, 15.795], [1.265, 1.511, 16.908], [6.19, 9.84, 15.657], [7.34, 1.319, 14.174], [6.75, 1.136, 16.002], [6.605, 8.869, 17.341], [1.204, 7.253, 20.82], [1.086, 9.203, 17.839], [4.963, 5.546, 16.943], [2.802, 6.939, 16.104], [9.199, 5.595, 14.265], [8.512, 5.326, 16.992], [9.862, 8.815, 17.001], [2.919, 8.498, 17.171], [4.962, 1.014, 17.21], [10.068, 5.484, 15.982]]}, "run_times": ["melt and quench of 2 cells with the learned potential PET-MAD, 64 runs (172 atoms): 3,466 to 6,627 s each on 4 vCPUs (AMD EPYC, Intel Xeon).", "r²SCAN relaxation, 128 runs (172 atoms): 137 to 808 s each on 16 vCPUs (AMD EPYC, Intel Xeon).", "HSE06 single point, 4 runs (172 atoms): 474 to 618 s each on 16 vCPUs (AMD EPYC)."]}